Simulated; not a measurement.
{"formula": "Cu2Cd0.25Mn0.75GeS4", "space_group": "Pmn2_1", "property": "random alloy", "of": {"alloy": "Cu2Cd1-xMnxGeS4", "x": 0.75}, "method": {"name": "r²SCAN on a special quasirandom cell of 128 atoms, at 0 K and without the entropy of mixing; the gap is HSE06's without spin–orbit coupling, from that cell's highest filled level to its lowest empty one", "program": "The DFT code, and icet 4.0 for the arrangement", "known_error": "We have no test on such alloys, and in our tests on seven alloys with a gap and no moments, whose interaction parameters were between 0 and 0.25 eV, those lay 0.03 eV from measured or fitted values on average, usually above."}, "notes": ["In our tests two codes' mixing energies differed by up to 1.3 meV per atom, which here would be 0.06 eV in the interaction parameter.", "Without a U, r²SCAN's gap in a compound with moments on an open d shell can be several times too narrow, or missing.", "r²SCAN can choose the wrong magnetic order for an end member, or give one to a crystal that really has none.", "The cell holds only 4 Cd atoms, so it is a rough stand-in for a random alloy.", "The distances are means over each shared site's 4 nearest atoms."], "structure": {"cell": {"a": 7.598, "b": 6.487, "c": 6.234}, "sites": [["Cu", "4b", 0.2494, 0.1731, 0], [{"Cd": 0.25, "Mn": 0.75}, "2a", 0, 0.3404, 0.4946], ["Ge", "2a", 0, 0.6745, 0.9939], ["S", "2a", 0, 0.3439, 0.887], ["S", "2a", 0, 0.691, 0.3543], ["S", "4b", 0.2365, 0.8416, 0.8658]], "relaxed_in": "r²SCAN", "starting_structure": "one between the relaxed Cu2CdGeS4 and Cu2MnGeS4, both begun in the structure of Cu2CdGeS4, which is a measured one from the Crystallography Open Database"}, "values": {"band_gap_eV": null, "mixing_energy_meV_per_atom": 1.0, "interaction_parameter_eV_per_shared_site": 0.043, "formation_energy_eV_per_atom": -0.575, "net_spin_moment_μB_per_atom": 0.0, "mean_sizes_of_spin_moments_in_atomic_spheres_μB": {"Mn": 4.16}, "density_g_per_cm3": 4.29, "volume_Å3_per_atom": 19.2, "volume_above_vegards_law_percent": 0.0, "mean_nearest_neighbour_distances_Å": {"Cd–S": 2.53, "Mn–S": 2.42}}, "ground_state": {"method": "r²SCAN", "program": "dft", "energy_above_hull_meV_per_atom": 1}, "notes_on_the_results": {"notes": ["Its gap in HSE06 has no value. The magnetic cell is over our size limit for HSE06, of about 1370 valence electrons.", "The cell's spins were started in the antiferromagnetic order that was found for Cu2MnGeS4. No other start was tried, so a lower state may exist, and a real alloy's spins may be disordered. The mixing energy is taken from each end member's own lowest state, which for Cu2CdGeS4 has no moments.", "The structure is the supercell's average, in Cu2CdGeS4's symmetry, and the atoms lie up to 0.10 Å from its sites. A learned potential took the relaxation's first steps, and DFT finished it.", "The formation energy is relative to fcc Cu, antiferromagnetic δ-Mn (lower in r²SCAN than its usual form), hcp Cd, diamond Ge and orthorhombic S₈."]}, "run_times": {"this_property": ["r²SCAN single point (16 atoms, 36 k-points, spin-polarised): 7 s on 16 vCPUs (AMD EPYC).", "r²SCAN single point, 2 runs (16 atoms): 37 s (120 k-points) and 46 s (128 k-points) on 4 vCPUs (Intel Xeon 6975P-C).", "r²SCAN relaxation (16 atoms, 72 k-points, 4 steps): 25 s on 4 vCPUs (AMD EPYC 9R45).", "r²SCAN single point with band energies, 2 runs (16 atoms, 72 k-points): 19 s (bands at 4 k-points) and 41 s (bands at 95 k-points) on 4 vCPUs (AMD EPYC 9R45).", "The learned potential PET-OMat, first guess at the structure, which DFT may not use (16 atoms): 7 s on 4 vCPUs (AMD EPYC).", "r²SCAN single point, 7 runs (16 atoms, spin-polarised): from 31 s (36 k-points, light settings) to 51 s (36 k-points) on 4 vCPUs (Intel Xeon), summing to 4.9 min.", "r²SCAN single point, 12 runs (spin-polarised): from 19 s (32 atoms, 24 k-points, light settings) to 8.4 min (128 atoms, 18 k-points) on 16 vCPUs (Intel Xeon), summing to 14 min.", "r²SCAN relaxation, 4 runs (spin-polarised): from 21 s (16 atoms, 36 k-points, 2 steps) to 15 min (128 atoms, 12 k-points, 4 steps) on 16 vCPUs (Intel Xeon), summing to 17 min.", "r²SCAN single point with band energies, 4 runs (spin-polarised): from 84 s (32 atoms, 80 k-points, bands at 11 k-points) to 27 min (128 atoms, 18 k-points, bands at 70 k-points) on 16 vCPUs, summing to 50 min.", "The learned potential PET-OMat, relaxations of the shaken end members, with the choice of their supercell (128 atoms): 36 s on 4 vCPUs (Intel Xeon).", "icet and the learned potential PET-OMat, search for a special quasirandom structure, and its relaxation to start DFT from (128 atoms): 44 s on 4 vCPUs (Intel Xeon).", "Together these used 22 vCPU-hours.", "Its runs, timed or not, include those on its pure end members."]}}